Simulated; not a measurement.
{"formula": "CuHgH2F6", "space_group": "P2_1/c", "property": "magnetic ground state among collinear orders", "method": {"name": "r²SCAN+U (U = 3 eV on Cu)", "program": "dft", "known_error": "It can choose the wrong order, or give one to a crystal that really has none, and on three antiferromagnets of divalent Cu in our tests, r²SCAN with a U made the strongest coupling 1.3 to 1.9 times the measured one. Its competing phases and elements may have used any of our builds. Put on one zero, their energies agreed within 0.13 meV per atom in nine of ten, but about one magnetic run in fifty ended in another state."}, "notes": ["The moments are spins alone, and a site's is that within a sphere whose radius is about 0.4 of its atom's shortest bond.", "A label such as F2 counts that element's sites, in the structure's order.", "The values with spin–orbit coupling rest on a further run, with no atom moved and the spins started along c. All the others leave it out.", "In our tests on five chlorides and bromides, the gap in r²SCAN with a U was up to 1.5 eV too narrow. We have tested no fluoride, whose gap may be several eV too narrow."], "caution": "Some of these results are doubtful; see the notes after them.", "structure": {"cell": {"a": 5.429, "b": 5.998, "c": 8.766, "beta": 121.92}, "sites": [["Cu", "2a", 0, 0, 0], ["Hg", "2d", 0.5, 0, 0.5], ["H", "4e", 0.0979, 0.1499, 0.7485], ["F", "4e", 0.0183, 0.6624, 0.8915], ["F", "4e", 0.2276, 0.1423, 0.9165], ["F", "4e", 0.3484, 0.5609, 0.7262]], "relaxed_in": "r²SCAN+U (U = 3 eV on Cu)", "starting_structure": "a calculated one from the Alexandria database"}, "values": {"magnetic_order": "antiferromagnetic", "kind_of_order_is_decided_in_this_method": false, "net_moment_μB_per_formula_unit": 0.0, "site_moments_μB": {"Cu": [0.8, -0.8], "F2": [0.03, -0.03], "F3": [0.04, -0.04]}, "with_spin_orbit": {"sizes_of_spin_moments_μB": {"Cu": 0.8}}, "without_it_on_the_same_k_points": {"sizes_of_spin_moments_μB": {"Cu": 0.8}}, "list_of_orders": [{"order": "the ground state's order (spins opposed in all of the Cu–Cu pairs at 5.31 Å, none at 5.43 Å and none at 6.00 Å)", "energy_meV_per_magnetic_atom": -0.3}, {"order": "spins opposed in half of the Cu–Cu pairs at 5.31 Å, none at 5.43 Å and all at 6.00 Å", "energy_meV_per_magnetic_atom": -0.2}, {"order": "spins opposed in half of the Cu–Cu pairs at 5.31 Å, all at 5.43 Å and none at 6.00 Å", "energy_meV_per_magnetic_atom": -0.2}, {"order": "spins opposed in half of the Cu–Cu pairs at 5.31 Å, all at 5.43 Å and all at 6.00 Å", "energy_meV_per_magnetic_atom": -0.1}, {"order": "parallel spins", "energy_meV_per_magnetic_atom": 0}]}, "ground_state": {"method": "r²SCAN+U", "program": "dft", "energy_above_hull_meV_per_atom": 37}, "notes_on_the_results": {"notes": ["By their coarse meshes of k-points, the list's energies can be several meV off.", "The lowest orders that were compared lie within 1 meV per magnetic atom of each other, so in this method the crystal would order only below about 10 K, if at all, unless other pairs of spins couple more strongly.", "The magnetic order is undecided, since the lowest states are too close to rank with confidence. One of them has a net moment of 1.0 μB per formula unit, and the values are for another. Spins are opposed in all of the Cu–Cu pairs at 5.31 Å and in none at 5.43 Å. The spins form alternating (001) layers, 3.7 Å apart.", "This is the lowest state found from 11 collinear starts. The list's distances and energies, per Cu, are from rougher runs with fewer k-points, on the structure relaxed from parallel spins. With the full k-points, and relaxed only where that promised a gain, this state lies 0.3 meV per Cu below parallel spins. Relaxing this order promised next to no gain, so its structure is the one to which the parallel start relaxed. In the rougher runs, an opposed order at 0.0 meV per Cu has a gap in r²SCAN+U that is 0.19 eV wider than parallel spins'. The list leaves out further states, from 0.0 up.", "The electrons with a U may settle in several states, and this is the lowest that a search found in this cell."]}}